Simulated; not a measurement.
{"formula": "W2MoTe2Se4", "space_group": "P-6m2", "property": "point defect", "of": {"defect": "Se vacancy", "site": ["Se", "2h", "1/3", "2/3", 0.251]}, "method": {"name": "DD-RSH-CAM supercell at one k-point, with the atoms held where r²SCAN+rVV10 left them after a search in PBEsol, and corrected for its size", "program": "VASP 6.6.1, with our DFT code for the band gap and the permittivities, and pydefect 0.10.1 for the correction", "known_error": "Seven anion vacancies' levels were 0.2 eV from measured ones on average."}, "notes": ["Charges from +2 to −2 were calculated, in a supercell of 81 atoms whose images lie 10.1 Å apart. There, at one mean-value k-point, away from Γ, VASP relaxed ten defect structures with PBEsol, and then, with r²SCAN+rVV10, the best at each charge that the defect held. A relaxation stops, often at its first step in the second functional, once it is predicted to gain under 4 meV more in the first or 8 meV in the second, and that gain is counted. One that runs out of steps may have up to 50 meV left. The size correction (after Kumagai and Oba) uses a static permittivity taken as 6.1 to 16.7 by axis. In our DFT code's perturbation theory with r²SCAN a polar vibration is too near zero in frequency to fix the permittivity, and that vibration is taken as real and very soft. Of two sites it is on the one that is lowest at a charge of +2, by 0.02 eV in PBEsol. Its other charges were started only there, and on another site its levels may differ.", "The remaining notes are on the crystal's structure and ground state.", "Without spin–orbit coupling, a narrow gap in r²SCAN+rVV10 of a compound of Sb, Te, Hg or Tl can be too wide as well as too narrow."], "caution": "Some of these results are doubtful; see the notes after them.", "structure": {"cell": {"a": 3.372, "c": 20.915}, "sites": [["W", "2g", 0, 0, 0.3295], ["Mo", "1c", "1/3", "2/3", 0], ["Te", "2g", 0, 0, 0.089], ["Se", "2h", "1/3", "2/3", 0.251], ["Se", "2h", "1/3", "2/3", 0.4079]], "relaxed_in": "r²SCAN+rVV10", "starting_structure": "a calculated one from the Alexandria database"}, "values": {"stable_charges": null, "transition_levels": null}, "ground_state": {"method": "r²SCAN+rVV10", "program": "our DFT code", "energy_above_hull_meV_per_atom": 40, "magnetic_order": "none"}, "notes_on_the_results": {"notes": ["VASP then ran DD-RSH-CAM on three of the defect's structures and on the perfect cell, with the atoms held. Those are the states that were stable in r²SCAN or might become so, and the hybrid hasn't tested any other charge. The valence-band top is the perfect cell's highest level, moved by r²SCAN's step from its k-point to the true top, and the gap of 1.1 eV is DD-RSH-CAM's by our DFT code. These values leave out spin–orbit coupling, which narrows the ground state's gap by 0.07 eV. DD-RSH-CAM's share of exact exchange falls from 100% at short range to 8% at long range, which is the inverse of the crystal's electronic permittivity, and is half way between at 0.4 Å. Where a band edge is made of d levels whose shell isn't full, DD-RSH-CAM's gap can be far too wide: by 1 to 3 eV in the monoxides from MnO to NiO (Liu et al., 2020, J. Phys.: Condens. Matter 32, 015502). In our tests it is 0.7 eV too wide in TiO₂, whose shell is empty, and in LiCoO₂, whose cobalt has no moment, it is 6.5 eV where HSE06 gives 4.2.", "Its levels in DD-RSH-CAM aren't settled, since not every run finished soundly.", "Counting from the valence-band top, the study from r²SCAN+rVV10's energies, in HSE06's gap of 1.1 eV, has (0/−1) at 0.86 eV; (−1/−2) at 1.00 eV. That puts (0/−1) 0.28 eV and (−1/−2) 0.14 eV below HSE06's conduction-band bottom.", "These further numbers aren't settled. By DD-RSH-CAM's own states, at 0 and −1, (0/−1) lies 0.29 eV below the conduction-band bottom."]}, "run_times": {"this_property": ["Our DFT code, r²SCAN DFPT permittivity and Born charges with their ground state (9 atoms, 162 k-points, further k-points of its own for the field's response): 19 s on 16 vCPUs (AMD EPYC).", "Our DFT code, RPA@r²SCAN dielectric matrix at one q-point with its ground state (9 atoms, 9 k-points, 859 empty bands, 150 eV screening cutoff): 35 s on 16 vCPUs (Intel Xeon).", "Our DFT code, DD-RSH-CAM single point, 2 runs (9 atoms, 128 k-points): 43 to 52 s each on 16 vCPUs (AMD EPYC).", "Our DFT code, DD-RSH-CAM's screened stand-in single point with band energies (9 atoms, 128 k-points, bands at 3 k-points): 98 s on 16 vCPUs (AMD EPYC).", "Our DFT code, r²SCAN single point, 2 runs (9 atoms): 10 s (98 k-points) and 19 s (242 k-points) on 4 vCPUs (AMD EPYC).", "Our DFT code, r²SCAN single point with band energies, 3 runs (9 atoms, 162 k-points): from 19 s (bands at 12 k-points) to 37 s (bands at 80 k-points) on 4 vCPUs (AMD EPYC), summing to 81 s.", "Our DFT code, HSE06 single point with band energies (9 atoms, 128 k-points, bands at 3 k-points): 1.9 min on 16 vCPUs (AMD EPYC).", "Our DFT code, HSE06 single point (9 atoms, 128 k-points): 51 s on 16 vCPUs (AMD EPYC).", "Our DFT code, r²SCAN single point with band energies (9 atoms, 162 k-points, bands at 4 k-points): 14 s on 4 vCPUs (AMD EPYC).", "Our DFT code, r²SCAN DFPT Γ-point phonons, permittivity and Born charges with their ground state (9 atoms, 162 k-points, further k-points of its own for the field's response): 67 s on 16 vCPUs (AMD EPYC).", "pydefect, finite-size charge corrections, 11 runs: 2 to 4 s each on 4 vCPUs, summing to 33 s.", "Its runs, timed or not, include those on the perfect crystal, and the semilocal search for the defect's structures."]}}